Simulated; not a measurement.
{"reaction": "MoF4(OH) → MoF4 + OH", "what": "Loss of OH from tetrafluoro(hydroxo)molybdenum as a radical, in the gas", "ligands": {"OH": "hydroxo"}, "about": "Each species is calculated as one uncharged molecule in vacuum, in its lowest form found, whatever its form in a real solid, liquid or vapour. Molecules are chosen to fill series, and some have never been made.", "series": ["Loss of OH from MF4(OH) as a radical, in the gas", "Loss of X from MoF4X as a radical, in the gas", "Loss of OH from Mo(OH)Z4 as a radical, in the gas", "Loss of OH from Mo(OH)ₙF₅₋ₙ as a radical, in the gas"], "method": {"program": "The DFT code, in Gaussian basis sets, with all electrons and scalar relativity (X2C).", "structures": "Shapes, conformers and spins were searched with the learned potential OrbMol-v2. The lowest few of each spin were then relaxed in PBE0-D3(BJ), which also gave the harmonic vibrations. That used x2c-TZVPPall on C and H, and the energies' basis on other atoms.", "energies": "Single points on those structures, each with a search for lower electronic states, in x2c-TZVPPall (quadruple zeta from K on) with added diffuse functions, and with no counterpoise correction. Open shells are unrestricted, and so is a singlet where that lowers it. Each species has the spin that is lowest in ωB97M-V, which is the main method. ωB97M(2) is a double hybrid. Its second-order term can fail badly for a partly filled d shell, above all in the first row.", "CCSD(T)": "On restricted Hartree–Fock orbitals, in x2c-TZVPPall, plus MP2's change on going to x2c-QZVPPall with added diffuse functions. Hf to Hg instead have cc-pwCVTZ-PP and cc-pwCVQZ-PP, with core potentials. The valence is correlated, with any shells just under it, and the rest is frozen. It isn't extrapolated to a complete basis.", "thermal_terms": "An ideal gas at 1 bar, of rigid rotors with PBE0-D3(BJ)'s unscaled harmonic vibrations. The entropy of modes under about 100 cm⁻¹ is damped by Grimme's formula. Only one conformer counts, so entropies and free energies of floppy molecules are rough. All the methods share these terms, and the spin–orbit shift.", "charges_and_bond_orders": "Intrinsic charges and spin populations come from the DFT code's own form of intrinsic atomic orbitals, and bond orders are Wiberg–Mayer indices in similar orbitals.", "spin_orbit_coupling": "Its shift is that of self-consistent two-component PBE0, in a triple-zeta basis with spin–orbit core potentials on heavy atoms. A light degenerate radical has its first-order lowering instead, and a free F, Cl or Br atom has its hydride's shift plus that lowering (an atom's from the DFT code's built-in PBE atom)."}, "check_against_measurements": "This reaction counts as unchecked, as the check had too few cases like it. On 30 measured transition metals' bond enthalpies (nearly all to F, Cl or methyl, and none of them to Zr or Hf), ωB97M-V is off by a mean of 18 kJ/mol (4.8%), and passes the marks that were set beforehand.", "check_of_the_search": "Of 139 random reactions that were searched again, with 2.5 times the effort and other random starts, 0 of 263 species and 2 of 32 saddles came out over 4 kJ/mol lower. The largest fall in a barrier was 41 kJ/mol (13%). The reaction enthalpies moved by a mean of 0.1 kJ/mol (0.04%). That leaves out 1 whose repeat hadn't ended.", "products_less_reactants": {"enthalpy_at_298_K_kJ_per_mol": {"ωB97M-V": 323.9, "PBE0-D3(BJ)": 323.6, "r²SCAN-D4": 354.7, "ωB97M(2)": 339.7, "CCSD(T)": 331.1}, "agreement": "The 5 values agree on its sign. They span 31 kJ/mol, or 10% of ωB97M-V's.", "its_parts_kJ_per_mol": {"ωB97M-V electronic energy": 336.1, "spin–orbit shift": -0.8, "PBE0-D3(BJ) zero-point energy": -19.0, "heating to 298 K": 7.6}, "PBE0-D3(BJ)_entropy_at_298_K_J_per_mol_K": 160, "ωB97M-V_Gibbs_energy_at_1_bar_kJ_per_mol": {"298 K": 276, "500 K": 245, "700 K": 214}, "D3(BJ)_dispersion's_part_of_PBE0's_value_kJ_per_mol": 4.4}, "the_broken_bond_in_PBE0-D3(BJ)": {"ligand": "OH", "distances_Å": {"Mo–O": 1.835}, "bond_order": 1.1, "relaxed_force_constant_N_per_m": 470, "ligand's_intrinsic_charge_e": -0.25, "ligand's_Bader_charge_e": -0.41, "electronic_energy_to_part_the_unrelaxed_fragments_kJ_per_mol": 409, "their_relaxation_afterwards_kJ_per_mol": {"the rest": -73, "the ligand": 0}}, "ceilings_on_the_rate": {"method": "A rough ceiling, as no path was searched: the equilibrium constant, times the rate at which the two products would rejoin if every collision of hard spheres 5 Å across did so, and at most kT/h. A barrier to rejoining, a change of spin or the need to line up makes the real rate lower, perhaps by powers of ten. It's the forward rate alone, in the high-pressure limit, so a small molecule at a reactor's pressure can be far slower, and a surface far faster. The rates aren't checked against measurements, and an error of 10 kJ/mol changes one 8-fold at 300 °C. The methods share their entropies, whose error can be tenfold too, and isn't in the spread.", "200 °C": {"log10_of_the_rate_per_s": {"ωB97M-V": -17.5, "PBE0-D3(BJ)": -17.5, "r²SCAN-D4": -20.9, "ωB97M(2)": -19.3, "CCSD(T)": -18.3}, "spread_across_methods_in_powers_of_ten": 3.4, "in_ωB97M-V": {"set_by": "the products' parting", "ΔH_kJ_per_mol": 324, "log10_of_the_prefactor_of_exp(−ΔH/RT)_per_s": 18.3}}, "300 °C": {"log10_of_the_rate_per_s": {"ωB97M-V": -11.4, "PBE0-D3(BJ)": -11.3, "r²SCAN-D4": -14.2, "ωB97M(2)": -12.8, "CCSD(T)": -12.0}, "spread_across_methods_in_powers_of_ten": 2.8, "in_ωB97M-V": {"set_by": "the products' parting", "ΔH_kJ_per_mol": 324, "log10_of_the_prefactor_of_exp(−ΔH/RT)_per_s": 18.2}}, "400 °C": {"log10_of_the_rate_per_s": {"ωB97M-V": -7.0, "PBE0-D3(BJ)": -7.0, "r²SCAN-D4": -9.4, "ωB97M(2)": -8.3, "CCSD(T)": -7.6}, "spread_across_methods_in_powers_of_ten": 2.4, "in_ωB97M-V": {"set_by": "the products' parting", "ΔH_kJ_per_mol": 323, "log10_of_the_prefactor_of_exp(−ΔH/RT)_per_s": 18.0}}}, "species": [{"species": "MoF4(OH)", "name": "tetrafluoro(hydroxo)molybdenum", "formula": "HF4MoO", "spin": "doublet", "⟨S²⟩_in_ωB97M-V": 0.753, "starts_relaxed": {"by the learned potential": 24, "by DFT, until clearly higher": 5}, "in_PBE0-D3(BJ)": {"bonds_to_the_centre": [{"ligand": "F", "count": 2, "distances_Å": {"Mo–F": 1.809}, "bond_order": 0.84, "relaxed_force_constant_N_per_m": 468, "ligand's_intrinsic_charge_e": -0.41}, {"ligand": "F", "count": 1, "distances_Å": {"Mo–F": 1.883}, "bond_order": 0.69, "relaxed_force_constant_N_per_m": 387, "ligand's_intrinsic_charge_e": -0.52}, {"ligand": "F", "count": 1, "distances_Å": {"Mo–F": 1.862}, "bond_order": 0.75, "relaxed_force_constant_N_per_m": 429, "ligand's_intrinsic_charge_e": -0.48}, {"ligand": "OH", "count": 1, "distances_Å": {"Mo–O": 1.835}, "bond_order": 1.1, "relaxed_force_constant_N_per_m": 470, "ligand's_intrinsic_charge_e": -0.25}], "angles_degrees": {"F–Mo–F": [90, 91, 132, 179], "F–Mo–O": [86, 92, 114]}, "centre's_charge_e": {"intrinsic": 2.08, "Bader": 2.84}, "centre's_intrinsic_spin_population": 0.87, "dipole_moment_D": 1.41, "highest_filled_level_eV": -7.79, "orbital_gap_eV": 3.43, "zero_point_energy_kJ_per_mol": 61.5, "entropy_at_298_K_J_per_mol_K": 366, "strongest_harmonic_infrared_bands_[cm⁻¹,km/mol]": [[680, 289], [724, 375], [774, 124], [924, 121], [3754, 118]], "atoms_Å": "Mo 0.000 0.000 0.000; F 0.202 0.481 -1.732; F 1.872 -0.034 0.207; F -1.853 0.070 -0.173; F -0.116 -1.620 0.797; O 0.012 1.411 1.174; H 0.908 1.631 1.469"}}, {"species": "MoF4", "name": "molybdenum tetrafluoride", "formula": "F4Mo", "spin": "triplet", "⟨S²⟩_in_ωB97M-V": 2.005, "spins_tried": ["singlet", "triplet"], "electronic_energies_of_other_low_spins_over_this_one_kJ_per_mol": {"broken-symmetry singlet (a mixture of spins, with ⟨S²⟩ = 0.99 in ωB97M-V)": {"ωB97M-V": 34.7, "PBE0-D3(BJ)": 40.0, "r²SCAN-D4": 45.6, "ωB97M(2)": 36.7}}, "starts_relaxed": {"by the learned potential": 34, "by DFT, until clearly higher": 10}, "in_PBE0-D3(BJ)": {"bonds_to_the_centre": [{"ligand": "F", "count": 4, "distances_Å": {"Mo–F": 1.848}, "bond_order": 0.82, "relaxed_force_constant_N_per_m": 440, "ligand's_intrinsic_charge_e": -0.48}], "angles_degrees": {"F–Mo–F": [109, 110]}, "centre's_charge_e": {"intrinsic": 1.93, "Bader": 2.48}, "centre's_intrinsic_spin_population": 1.72, "dipole_moment_D": 0.02, "highest_filled_level_eV": -7.46, "orbital_gap_eV": 4.89, "zero_point_energy_kJ_per_mol": 19.9, "entropy_at_298_K_J_per_mol_K": 343, "strongest_harmonic_infrared_bands_[cm⁻¹,km/mol]": [[101, 99], [685, 581]], "atoms_Å": "Mo 0.000 0.000 0.000; F 0.340 -1.694 -0.655; F -1.807 0.170 0.346; F 0.509 1.256 -1.256; F 0.954 0.265 1.561"}}, {"species": "OH", "name": "hydroxyl radical", "formula": "HO", "smiles": "[OH]", "spin": "doublet", "⟨S²⟩_in_ωB97M-V": 0.753}], "run_times": ["search over shapes, conformers and spins, with the learned potential OrbMol-v2, 3 runs (2 to 7 atoms): 14 to 26 s each on 4 vCPUs (AMD EPYC, Intel Xeon).", "PBE0-D3(BJ) relaxations and vibrations, in the DFT code, 3 runs (2 to 7 atoms): 5 to 1,128 s each on 4 vCPUs (AMD EPYC).", "single points in four functionals, with PBE0's charges and bond orders, in the DFT code, 4 runs (2 to 7 atoms): 8 to 92 s each on 4 vCPUs (AMD EPYC).", "PBE0 single points without and with spin–orbit coupling, in the DFT code, 3 runs (2 to 7 atoms): 4 to 48 s each on 4 vCPUs (AMD EPYC).", "CCSD(T) in a triple-zeta basis, and MP2 in a quadruple-zeta one, in the DFT code, 2 runs (5 to 7 atoms): 154 to 570 s each on 8 vCPUs (AMD EPYC).", "CCSD(T) in a triple-zeta basis, and MP2 in a quadruple-zeta one, in the DFT code (2 atoms): 3 s on 4 vCPUs (AMD EPYC).", "PBE0-D3(BJ) single points of the two unrelaxed fragments, in the DFT code (5 atoms): 8 s on 4 vCPUs (AMD EPYC)."]}